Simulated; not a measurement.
{"formula": "Y2Cr4Zn3C3", "space_group": "C2/c", "property": "plasma frequency and Fermi velocity", "method": {"name": "r²SCAN", "program": "The DFT code and BoltzTraP2 26.3.1", "known_error": "In our tests on 28 metals, its plasma frequencies missed the measured ones by 13% in the median and were mostly too high, most of all in the magnets Fe and FeSn, at 1.7 and 2.6 times the measured."}, "notes": ["BoltzTraP2 interpolated the bands from 1357 irreducible k-points. The sums over the Fermi surface are at 300 K, without spin–orbit coupling. The plasma frequency is Drude's, unscreened. All electrons are taken to have one mean free path λ, which isn't calculated. Correlations that make electrons heavier are left out.", "These are the figures of the magnetic order that is given, and can change much with that order.", "The remaining notes are on the crystal's structure and ground state.", "r²SCAN puts the magnetic metals Cr, Fe and Co too low in energy beside many of their compounds, so one that has been made can seem unstable, most of all where that element is among its competing phases.", "r²SCAN can give a metal moments that are too large, or that the real one lacks, and can choose the wrong order."], "structure": {"cell": {"a": 9.258, "b": 5.344, "c": 13.583, "beta": 103.2}, "sites": [["Y", "8f", 0.0396, 0.0789, 0.8816], ["Cr", "8f", 0.1075, 0.4047, 0.0713], ["Cr", "8f", 0.2325, 0.423, 0.4286], ["Zn", "4e", 0, 0.4238, 0.25], ["Zn", "8f", 0.248, 0.1651, 0.25], ["C", "4c", 0.25, 0.25, 0], ["C", "8f", 0.0889, 0.2675, 0.4998]], "relaxed_in": "r²SCAN", "starting_structure": "a calculated one from the Open Quantum Materials Database"}, "values": {"plasma_frequency_eV": 0.93, "rms_fermi_velocity_1e5_m_per_s": 1.19, "resistivity_times_mean_free_path_1e-16_ohm_m2": 74.2, "lowest_plasma_frequency_eV": 0.82, "highest_plasma_frequency_eV": 1.01, "resistivity_times_mean_free_path_along_best_axis_1e-16_ohm_m2": 64.5, "resistivity_times_mean_free_path_along_worst_axis_1e-16_ohm_m2": 88.5}, "ground_state": {"method": "r²SCAN", "program": "dft", "energy_above_hull_meV_per_atom": 14, "magnetic_order": "antiferromagnetic"}, "notes_on_the_results": {"notes": ["The plasma frequency is 1.01 eV at 18° from a, 0.95 along b and 0.82 at 18° from the normal to the ab plane, with a root mean square of 0.93. On their own k-mesh, these sums have 0.32 states per eV and atom at the Fermi level.", "The resistivity times λ is 64.5 × 10⁻¹⁶ Ω m² at 18° from a, 73.5 along b and 88.5 at 18° from the normal to the ab plane, with a harmonic mean of 74.2."]}, "run_times": {"this_property": ["r²SCAN single point with band energies, 9 runs (24 atoms, 288 k-points, spin-polarised): from 96 s (bands at 70 k-points) to 11 min (bands at 452 k-points) on 16 vCPUs, summing to 49 min.", "BoltzTraP2, band interpolation and Boltzmann transport, 4 runs (24 atoms, 22 bands): from 3 s (70 irreducible k-points) to 13 s (1,357 irreducible k-points) on 4 vCPUs (AMD EPYC), summing to 24 s.", "Together these used 13 vCPU-hours."]}}